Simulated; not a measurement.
{"formula": "Sr2Ti3O8", "space_group": "C2/m", "property": "spin–orbit splittings at the band edges", "method": {"name": "r²SCAN with spin–orbit coupling", "program": "dft", "known_error": "In our tests on 11 semiconductors with no atom heavier than tellurium, r²SCAN's split-off energies were typically 5% under the measured ones (in Carrier and Wei, arXiv:cond-mat/0403409), while its gaps are usually too narrow, and its spin splittings have had only one test against measurement (Sakano et al., arXiv:1205.3005)."}, "notes": ["The bands, and so the gap, were made self-consistent with spin–orbit coupling, with no atom moved.", "The crystal has an inversion, which with time reversal keeps every level twofold, so no band's spins are split.", "Coordinates of k are in the reciprocal axes of the conventional cell.", "The remaining notes are on the crystal's structure and ground state.", "In a wide-gap oxide of Ti, V, Nb, Ta, Mo or W, the gap in r²SCAN is typically 0 to 15% below the measured edge of absorption, by our tests."], "values": {"r²SCAN_gap_without_the_coupling_eV": 3.25, "r²SCAN_gap_with_the_coupling_eV": 3.25, "valence_top_at": "near k = (0.38, 0.5, −0.48)", "conduction_bottom_at": "Γ", "valence_spin_splitting_meV": 0, "valence_spin_splitting_coefficient_α_eV_Å": 0, "conduction_spin_splitting_meV": 0, "conduction_spin_splitting_coefficient_α_eV_Å": 0}, "structure": {"cell": {"a": 11.724, "b": 6.137, "c": 5.12, "beta": 110.07}, "sites": [["Sr", "4i", 0.2758, 0, 0.832], ["Ti", "2a", 0, 0, 0], ["Ti", "4h", 0, 0.2652, 0.5], ["O", "4i", 0.0947, 0, 0.3994], ["O", "4i", 0.3988, 0, 0.5316], ["O", "8j", 0.0961, 0.2176, 0.8861]], "relaxed_in": "r²SCAN", "starting_structure": "a calculated one, made by putting other elements into a structure from the Materials Project or the Crystallography Open Database and relaxing it with the learned potential PET-OMat"}, "ground_state": {"method": "r²SCAN", "program": "dft", "energy_above_hull_meV_per_atom": 46, "magnetic_order": "none"}, "notes_on_the_results": {"notes": ["Without the coupling, neither edge is a threefold level that lies clear of the other bands, so no split-off energy is given."]}, "run_times": {"this_property": ["r²SCAN+SOC single point with band energies (13 atoms, 60 k-points, with a search for the band edges over many further k-points): 11 s on 16 vCPUs (AMD EPYC)."]}}